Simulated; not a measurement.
{"material": "amorphous CaSiO₃ on GaN", "family": "amorphous insulators on GaN and silicon carbide", "design": {"channel": "GaN", "host": "Si", "guest": "Ca", "share": 0.5, "nitrogen": 0}, "what": "one periodic stack of amorphous CaSiO₃ and GaN(0001), with two interfaces", "formula": "Ca24Ga120H18N120O81Si24", "method": "Quenched from the melt with the learned potential PET-MAD, and partly relaxed in r²SCAN with the channel's inner planes held. The barriers use this stack's line-up, HSE06 edges for the channel, and dielectric-dependent PBE0 edges for the vibrating glass. The channel is two mirrored halves, whose backs are capped with hydrogen and face each other across a gap.", "check_against_measurements": {"summary": "Barriers for holes were compared with 18 photoemission values from three groups, mostly of simple oxides on GaN. A change of insulator within one group's values was 0.63 eV off, against 1.03 eV for predicting no change, but among the metal oxides alone it was hardly better than predicting no change. Barriers for electrons failed the same check (1.6 eV off, no better than no change), and oxynitrides, the interface's own dipole and the other properties are unchecked.", "properties": {"barrier for holes": {"bar": "missed, with an error in a change of 0.63 eV, where 0.5 was allowed and predicting no change gives 1.03", "least_change_taken_as_resolved": "0.65 eV"}}, "failed": {"barrier for electrons": "an error in a change of 1.63 eV, against a bar of 0.50 and 1.60 for predicting no change"}}, "known_limit": "Against 12 measured cases on GaN and SiC, ten of this method's conduction edges were within about 0.8 eV, as often high as low. MgO's was about 3 eV too low, and that of an oxide of Al and Ti 1.5 eV too high. So a change in the barrier for electrons between insulators was no better than predicting none.", "caveats": ["By our own rule, a cell is partly crystallised if its cations' strongest Bragg peak is over half a perfect crystal's. Glassy ones have 0.15 to 0.4 of it, and some lie between.", "The hybrid's gaps of these glasses can miss those of real films by about 2 eV either way. Silica's is 9.9 eV against a measured 8.9 (Afanas'ev and Stesmans, 2000), and MgO's barriers on GaN are 2.3 eV for holes and 0.1 for electrons, against a measured 1.2 and 2.8 (Supardan and colleagues, 2019)."], "against_photoemission": "This very pair wasn't compared. In the check's SiO₂ on GaN, the barrier for holes is within 0.1 eV of the median of 2 series of measurements (whose values span 1.2 eV). This design may miss by another amount.", "quench_ps": 13.8, "partly_crystallised": false, "strongest_bragg_peak_of_the_cations": 0.175, "barriers_ev": {"electrons": 3.796, "holes": 0.392}, "r2scan_gap_at_one_k_point_ev": 1.262, "largest_force_left_ev_angstrom": 0.139, "structure_from_learned_potential": {"lattice_angstrom": [[9.567, 5.524, 0.0], [-9.567, 5.524, 0.0], [0.0, 0.0, 48.366]], "sites_fractional": [["Ga", 0.9985, 0.4993, 0.5805], ["Ga", 0.1619, 0.831, 0.5802], ["Ga", 0.9964, 0.9904, 0.5804], ["Ga", 0.1713, 0.3408, 0.5811], ["Ga", 0.3369, 0.6812, 0.5789], ["Ga", 0.3334, 0.1694, 0.5795], ["Ga", 0.5024, 0.499, 0.5818], ["Ga", 0.6679, 0.8312, 0.5793], ["Ga", 0.4872, 0.9854, 0.5781], ["Ga", 0.6655, 0.3298, 0.5793], ["Ga", 0.83, 0.6607, 0.578], ["Ga", 0.8329, 0.1653, 0.5811], ["N", 0.164, 0.6646, 0.5671], ["N", 0.3283, 0.0, 0.5668], ["N", 0.1622, 0.1669, 0.5683], ["N", 0.3375, 0.5085, 0.5686], ["N", 0.5054, 0.8326, 0.5645], ["N", 0.5015, 0.335, 0.5667], ["N", 0.6637, 0.6631, 0.5667], ["N", 0.8346, 0.0005, 0.5678], ["N", 0.6599, 0.1566, 0.5679], ["N", 0.8325, 0.4955, 0.5658], ["N", 0.9965, 0.8295, 0.5652], ["N", 0.0012, 0.3326, 0.5674], ["Ga", 0.1657, 0.666, 0.5264], ["Ga", 0.3322, 0.0001, 0.5262], ["Ga", 0.1654, 0.1665, 0.5271], ["Ga", 0.3344, 0.5013, 0.527], ["Ga", 0.5009, 0.8331, 0.525], ["Ga", 0.5006, 0.3341, 0.5264], ["Ga", 0.6658, 0.6658, 0.5264], ["Ga", 0.8339, 0.0005, 0.5268], ["Ga", 0.6662, 0.1653, 0.5267], ["Ga", 0.8337, 0.4996, 0.526], ["Ga", 0.9997, 0.8332, 0.5258], ["Ga", 0.0004, 0.3334, 0.5269], ["N", 0.0, 0.5, 0.5132], ["N", 0.1667, 0.8333, 0.5132], ["N", 0.0, 0.0, 0.5132], ["N", 0.1667, 0.3333, 0.5132], ["N", 0.3333, 0.6667, 0.5132], ["N", 0.3333, 0.1667, 0.5132], ["N", 0.5, 0.5, 0.5132], ["N", 0.6667, 0.8333, 0.5132], ["N", 0.5, 0.0, 0.5132], ["N", 0.6667, 0.3333, 0.5132], ["N", 0.8333, 0.6667, 0.5132], ["N", 0.8333, 0.1667, 0.5132], ["Ga", 0.0, 0.5, 0.4727], ["Ga", 0.1667, 0.8333, 0.4727], ["Ga", 0.0, 0.0, 0.4727], ["Ga", 0.1667, 0.3333, 0.4727], ["Ga", 0.3333, 0.6667, 0.4727], ["Ga", 0.3333, 0.1667, 0.4727], ["Ga", 0.5, 0.5, 0.4727], ["Ga", 0.6667, 0.8333, 0.4727], ["Ga", 0.5, 0.0, 0.4727], ["Ga", 0.6667, 0.3333, 0.4727], ["Ga", 0.8333, 0.6667, 0.4727], ["Ga", 0.8333, 0.1667, 0.4727], ["N", 0.1667, 0.6667, 0.4595], ["N", 0.3333, 1.0, 0.4595], ["N", 0.1667, 0.1667, 0.4595], ["N", 0.3333, 0.5, 0.4595], ["N", 0.5, 0.8333, 0.4595], ["N", 0.5, 0.3333, 0.4595], ["N", 0.6667, 0.6667, 0.4595], ["N", 0.8333, 1.0, 0.4595], ["N", 0.6667, 0.1667, 0.4595], ["N", 0.8333, 0.5, 0.4595], ["N", 0.0, 0.8333, 0.4595], ["N", 1.0, 0.3333, 0.4595], ["Ga", 0.1667, 0.6667, 0.419], ["Ga", 0.3333, 1.0, 0.419], ["Ga", 0.1667, 0.1667, 0.419], ["Ga", 0.3333, 0.5, 0.419], ["Ga", 0.5, 0.8333, 0.419], ["Ga", 0.5, 0.3333, 0.419], ["Ga", 0.6667, 0.6667, 0.419], ["Ga", 0.8333, 1.0, 0.419], ["Ga", 0.6667, 0.1667, 0.419], ["Ga", 0.8333, 0.5, 0.419], ["Ga", 0.0, 0.8333, 0.419], ["Ga", 1.0, 0.3333, 0.419], ["N", 0.0, 0.5, 0.4058], ["N", 0.1667, 0.8333, 0.4058], ["N", 0.0, 0.0, 0.4058], ["N", 0.1667, 0.3333, 0.4058], ["N", 0.3333, 0.6667, 0.4058], ["N", 0.3333, 0.1667, 0.4058], ["N", 0.5, 0.5, 0.4058], ["N", 0.6667, 0.8333, 0.4058], ["N", 0.5, 0.0, 0.4058], ["N", 0.6667, 0.3333, 0.4058], ["N", 0.8333, 0.6667, 0.4058], ["N", 0.8333, 0.1667, 0.4058], ["Ga", 0.0, 0.5, 0.3653], ["Ga", 0.1667, 0.8333, 0.3653], ["Ga", 0.0, 0.0, 0.3653], ["Ga", 0.1667, 0.3333, 0.3653], ["Ga", 0.3333, 0.6667, 0.3653], ["Ga", 0.3333, 0.1667, 0.3653], ["Ga", 0.5, 0.5, 0.3653], ["Ga", 0.6667, 0.8333, 0.3653], ["Ga", 0.5, 0.0, 0.3653], ["Ga", 0.6667, 0.3333, 0.3653], ["Ga", 0.8333, 0.6667, 0.3653], ["Ga", 0.8333, 0.1667, 0.3653], ["N", 0.1667, 0.6667, 0.3521], ["N", 0.3333, 1.0, 0.3521], ["N", 0.1667, 0.1667, 0.3521], ["N", 0.3333, 0.5, 0.3521], ["N", 0.5, 0.8333, 0.3521], ["N", 0.5, 0.3333, 0.3521], ["N", 0.6667, 0.6667, 0.3521], ["N", 0.8333, 1.0, 0.3521], ["N", 0.6667, 0.1667, 0.3521], ["N", 0.8333, 0.5, 0.3521], ["N", 0.0, 0.8333, 0.3521], ["N", 1.0, 0.3333, 0.3521], ["H", 0.3333, 1.0, 0.331], ["H", 0.1667, 0.1667, 0.331], ["H", 0.3333, 0.5, 0.331], ["H", 0.5, 0.8333, 0.331], ["H", 0.6667, 0.6667, 0.331], ["H", 0.6667, 0.1667, 0.331], ["H", 0.8333, 0.5, 0.331], ["H", 0.0, 0.8333, 0.331], ["H", 1.0, 0.3333, 0.331], ["Ga", 0.9998, 0.5026, 0.0023], ["Ga", 0.1662, 0.8332, 0.9976], ["Ga", 0.9982, 0.9991, 0.0019], ["Ga", 0.1707, 0.3388, 0.9994], ["Ga", 0.3346, 0.6676, 0.0008], ["Ga", 0.3349, 0.1649, 0.0064], ["Ga", 0.5009, 0.5029, 0.001], ["Ga", 0.6664, 0.834, 0.0021], ["Ga", 0.5013, 0.0027, 0.9971], ["Ga", 0.6714, 0.3339, 0.9985], ["Ga", 0.8328, 0.6645, 0.0003], ["Ga", 0.8323, 0.1637, 0.9995], ["N", 0.1687, 0.6691, 0.0133], ["N", 0.3331, 0.9981, 0.0134], ["N", 0.1684, 0.1696, 0.0125], ["N", 0.3334, 0.5005, 0.0145], ["N", 0.4995, 0.836, 0.0131], ["N", 0.503, 0.3339, 0.0122], ["N", 0.668, 0.6669, 0.0137], ["N", 0.8337, 0.0018, 0.0148], ["N", 0.6684, 0.1675, 0.0123], ["N", 0.8308, 0.4992, 0.0147], ["N", 0.9997, 0.8325, 0.013], ["N", 0.0005, 0.3314, 0.0122], ["Ga", 0.1674, 0.6676, 0.0536], ["Ga", 0.3334, 0.9974, 0.054], ["Ga", 0.1657, 0.1675, 0.0543], ["Ga", 0.3331, 0.5004, 0.0542], ["Ga", 0.4997, 0.8341, 0.0535], ["Ga", 0.5026, 0.335, 0.0541], ["Ga", 0.6676, 0.6671, 0.054], ["Ga", 0.8331, 0.0006, 0.0545], ["Ga", 0.6667, 0.1665, 0.0529], ["Ga", 0.8326, 0.4998, 0.0542], ["Ga", 0.0003, 0.8324, 0.0534], ["Ga", 0.9997, 0.3325, 0.0533], ["N", 0.0, 0.5, 0.0669], ["N", 0.1667, 0.8333, 0.0669], ["N", 0.0, 0.0, 0.0669], ["N", 0.1667, 0.3333, 0.0669], ["N", 0.3333, 0.6667, 0.0669], ["N", 0.3333, 0.1667, 0.0669], ["N", 0.5, 0.5, 0.0669], ["N", 0.6667, 0.8333, 0.0669], ["N", 0.5, 0.0, 0.0669], ["N", 0.6667, 0.3333, 0.0669], ["N", 0.8333, 0.6667, 0.0669], ["N", 0.8333, 0.1667, 0.0669], ["Ga", 0.0, 0.5, 0.1074], ["Ga", 0.1667, 0.8333, 0.1074], ["Ga", 0.0, 0.0, 0.1074], ["Ga", 0.1667, 0.3333, 0.1074], ["Ga", 0.3333, 0.6667, 0.1074], ["Ga", 0.3333, 0.1667, 0.1074], ["Ga", 0.5, 0.5, 0.1074], ["Ga", 0.6667, 0.8333, 0.1074], ["Ga", 0.5, 0.0, 0.1074], ["Ga", 0.6667, 0.3333, 0.1074], ["Ga", 0.8333, 0.6667, 0.1074], ["Ga", 0.8333, 0.1667, 0.1074], ["N", 0.1667, 0.6667, 0.1206], ["N", 0.3333, 1.0, 0.1206], ["N", 0.1667, 0.1667, 0.1206], ["N", 0.3333, 0.5, 0.1206], ["N", 0.5, 0.8333, 0.1206], ["N", 0.5, 0.3333, 0.1206], ["N", 0.6667, 0.6667, 0.1206], ["N", 0.8333, 1.0, 0.1206], ["N", 0.6667, 0.1667, 0.1206], ["N", 0.8333, 0.5, 0.1206], ["N", 0.0, 0.8333, 0.1206], ["N", 1.0, 0.3333, 0.1206], ["Ga", 0.1667, 0.6667, 0.1611], ["Ga", 0.3333, 1.0, 0.1611], ["Ga", 0.1667, 0.1667, 0.1611], ["Ga", 0.3333, 0.5, 0.1611], ["Ga", 0.5, 0.8333, 0.1611], ["Ga", 0.5, 0.3333, 0.1611], ["Ga", 0.6667, 0.6667, 0.1611], ["Ga", 0.8333, 1.0, 0.1611], ["Ga", 0.6667, 0.1667, 0.1611], ["Ga", 0.8333, 0.5, 0.1611], ["Ga", 0.0, 0.8333, 0.1611], ["Ga", 1.0, 0.3333, 0.1611], ["N", 0.0, 0.5, 0.1743], ["N", 0.1667, 0.8333, 0.1743], ["N", 0.0, 0.0, 0.1743], ["N", 0.1667, 0.3333, 0.1743], ["N", 0.3333, 0.6667, 0.1743], ["N", 0.3333, 0.1667, 0.1743], ["N", 0.5, 0.5, 0.1743], ["N", 0.6667, 0.8333, 0.1743], ["N", 0.5, 0.0, 0.1743], ["N", 0.6667, 0.3333, 0.1743], ["N", 0.8333, 0.6667, 0.1743], ["N", 0.8333, 0.1667, 0.1743], ["Ga", 0.0, 0.5, 0.2148], ["Ga", 0.1667, 0.8333, 0.2148], ["Ga", 0.0, 0.0, 0.2148], ["Ga", 0.1667, 0.3333, 0.2148], ["Ga", 0.3333, 0.6667, 0.2148], ["Ga", 0.3333, 0.1667, 0.2148], ["Ga", 0.5, 0.5, 0.2148], ["Ga", 0.6667, 0.8333, 0.2148], ["Ga", 0.5, 0.0, 0.2148], ["Ga", 0.6667, 0.3333, 0.2148], ["Ga", 0.8333, 0.6667, 0.2148], ["Ga", 0.8333, 0.1667, 0.2148], ["N", 0.1667, 0.6667, 0.228], ["N", 0.3333, 1.0, 0.228], ["N", 0.1667, 0.1667, 0.228], ["N", 0.3333, 0.5, 0.228], ["N", 0.5, 0.8333, 0.228], ["N", 0.5, 0.3333, 0.228], ["N", 0.6667, 0.6667, 0.228], ["N", 0.8333, 1.0, 0.228], ["N", 0.6667, 0.1667, 0.228], ["N", 0.8333, 0.5, 0.228], ["N", 0.0, 0.8333, 0.228], ["N", 1.0, 0.3333, 0.228], ["H", 0.3333, 1.0, 0.2491], ["H", 0.1667, 0.1667, 0.2491], ["H", 0.3333, 0.5, 0.2491], ["H", 0.5, 0.8333, 0.2491], ["H", 0.6667, 0.6667, 0.2491], ["H", 0.6667, 0.1667, 0.2491], ["H", 0.8333, 0.5, 0.2491], ["H", 0.0, 0.8333, 0.2491], ["H", 1.0, 0.3333, 0.2491], ["O", 0.8434, 0.8484, 0.8548], ["O", 0.8377, 0.2212, 0.8973], ["O", 0.6955, 0.8565, 0.9647], ["Si", 0.4079, 0.0032, 0.795], ["Si", 0.9953, 0.8509, 0.8628], ["Ca", 0.2733, 0.4122, 0.8795], ["Ca", 0.5218, 0.3445, 0.7771], ["O", 0.5451, 0.9099, 0.8562], ["O", 0.3543, 0.7985, 0.7388], ["O", 0.9559, 0.7525, 0.6612], ["Si", 0.8326, 0.8961, 0.8218], ["Ca", 0.9928, 0.3516, 0.936], ["O", 0.9669, 0.9233, 0.8046], ["Ca", 0.0928, 0.1592, 0.8258], ["O", 0.6559, 0.8351, 0.6166], ["O", 0.3375, 0.2004, 0.6161], ["O", 0.3491, 0.5252, 0.8394], ["Si", 0.3647, 0.1608, 0.6463], ["Ca", 0.3342, 0.2241, 0.7063], ["O", 0.3316, 0.4218, 0.6683], ["O", 0.8679, 0.0092, 0.6826], ["O", 0.9583, 0.3826, 0.7539], ["O", 0.0748, 0.2583, 0.6838], ["O", 0.9472, 0.3958, 0.852], ["O", 0.4698, 0.0611, 0.8895], ["Si", 0.3889, 0.4159, 0.8256], ["O", 0.196, 0.3745, 0.9608], ["O", 0.9754, 0.6313, 0.7704], ["O", 0.4821, 0.5135, 0.964], ["O", 0.2714, 0.3924, 0.7221], ["O", 0.9742, 0.945, 0.6189], ["O", 0.8319, 0.0406, 0.8277], ["Ca", 0.8597, 0.7034, 0.7397], ["O", 0.8243, 0.3597, 0.6615], ["Ca", 0.3331, 0.8291, 0.9365], ["Ca", 0.0482, 0.1493, 0.6422], ["O", 0.9781, 0.0036, 0.9642], ["O", 0.5068, 0.1664, 0.8038], ["Si", 0.6961, 0.3767, 0.7254], ["Si", 0.2152, 0.4096, 0.6929], ["O", 0.3108, 0.3289, 0.7972], ["O", 0.2401, 0.7816, 0.662], ["Ca", 0.9955, 0.84, 0.937], ["Si", 0.0206, 0.4412, 0.8206], ["O", 0.5303, 0.3002, 0.7286], ["Ca", 0.0308, 0.5759, 0.6665], ["O", 0.0936, 0.4447, 0.8965], ["O", 0.8317, 0.6388, 0.9618], ["O", 0.3812, 0.5337, 0.9184], ["Ca", 0.3519, 0.0934, 0.8528], ["Si", 0.8364, 0.3347, 0.6293], ["Ca", 0.053, 0.6306, 0.8803], ["O", 0.7472, 0.2591, 0.7184], ["O", 0.828, 0.6624, 0.6159], ["O", 0.8366, 0.1374, 0.9598], ["O", 0.5034, 0.8874, 0.653], ["Si", 0.462, 0.9099, 0.8836], ["O", 0.6835, 0.7841, 0.8081], ["O", 0.4956, 0.0167, 0.9606], ["O", 0.7492, 0.8135, 0.722], ["Si", 0.3564, 0.8741, 0.6398], ["Si", 0.2837, 0.8969, 0.7366], ["O", 0.2063, 0.3722, 0.6199], ["O", 0.6114, 0.9345, 0.705], ["Ca", 0.7081, 0.1337, 0.8089], ["O", 0.6342, 0.7635, 0.6701], ["O", 0.5047, 0.932, 0.793], ["O", 0.3591, 0.0039, 0.7096], ["Si", 0.8969, 0.4683, 0.7722], ["O", 0.0684, 0.3389, 0.8076], ["Ca", 0.6301, 0.1458, 0.9249], ["Si", 0.3453, 0.5111, 0.9505], ["Si", 0.7173, 0.8793, 0.6961], ["Ca", 0.5992, 0.7374, 0.9243], ["O", 0.553, 0.5064, 0.8147], ["O", 0.2989, 0.9231, 0.8198], ["O", 0.1133, 0.8123, 0.6167], ["O", 0.7418, 0.4075, 0.7586], ["O", 0.9792, 0.4772, 0.6186], ["O", 0.4054, 0.0378, 0.642], ["Si", 0.9679, 0.7958, 0.6291], ["Si", 0.5578, 0.7806, 0.6427], ["O", 0.3004, 0.7843, 0.8878], ["Si", 0.8378, 0.2261, 0.7421], ["O", 0.8284, 0.9412, 0.9198], ["O", 0.4928, 0.4822, 0.6208], ["O", 0.3174, 0.9857, 0.7662], ["O", 0.6966, 0.3311, 0.6164], ["Ca", 0.0781, 0.7857, 0.8046], ["O", 0.1856, 0.535, 0.6889], ["O", 0.8729, 0.4044, 0.8034], ["O", 0.7005, 0.3557, 0.9604], ["O", 0.8744, 0.5023, 0.9181], ["O", 0.9271, 0.1632, 0.7285], ["O", 0.0002, 0.8076, 0.8946], ["O", 0.1674, 0.841, 0.9607], ["O", 0.0951, 0.0648, 0.7136], ["Ca", 0.2299, 0.4466, 0.7708], ["O", 0.45, 0.6401, 0.7829], ["O", 0.4029, 0.6393, 0.6369], ["O", 0.1192, 0.8147, 0.7289], ["O", 0.3671, 0.8389, 0.6071], ["O", 0.9921, 0.7242, 0.8458], ["O", 0.3567, 0.3012, 0.8497], ["O", 0.1376, 0.6026, 0.8188], ["Ca", 0.7867, 0.007, 0.8756], ["O", 0.3432, 0.6525, 0.9623], ["Si", 0.8404, 0.5025, 0.9497], ["Ca", 0.3848, 0.7408, 0.824], ["Ca", 0.374, 0.7515, 0.6957], ["Si", 0.9932, 0.1176, 0.7042], ["O", 0.9748, 0.4998, 0.9651], ["Ca", 0.1318, 0.9092, 0.6881], ["Si", 0.3557, 0.4715, 0.6359], ["O", 0.1219, 0.0057, 0.8559], ["O", 0.5526, 0.8999, 0.9105], ["Si", 0.8346, 0.9907, 0.951], ["O", 0.7359, 0.1174, 0.7641], ["O", 0.4917, 0.2688, 0.6662], ["O", 0.0418, 0.2241, 0.8682], ["O", 0.8503, 0.1984, 0.6195], ["Ca", 0.5787, 0.8708, 0.7553], ["Ca", 0.6867, 0.4787, 0.6562], ["O", 0.7712, 0.511, 0.7058], ["Si", 0.5896, 0.635, 0.7921], ["Ca", 0.573, 0.1102, 0.687], ["O", 0.2196, 0.1083, 0.6626], ["O", 0.6647, 0.6044, 0.7674], ["Si", 0.9746, 0.3162, 0.878]]}, "structure_after_r2scan": {"lattice_angstrom": [[9.567, 5.524, 0.0], [-9.567, 5.524, 0.0], [0.0, 0.0, 48.366]], "sites_fractional": [["Ga", 0.9994, 0.4999, 0.5799], ["Ga", 0.1629, 0.8315, 0.5805], ["Ga", 0.9971, 0.9911, 0.5805], ["Ga", 0.1722, 0.3413, 0.5814], ["Ga", 0.3365, 0.6816, 0.5796], ["Ga", 0.3338, 0.1695, 0.5791], ["Ga", 0.5024, 0.4994, 0.5818], ["Ga", 0.6681, 0.8327, 0.5794], ["Ga", 0.487, 0.9853, 0.5786], ["Ga", 0.6667, 0.3306, 0.5791], ["Ga", 0.8313, 0.6618, 0.5782], ["Ga", 0.8339, 0.1671, 0.5816], ["N", 0.1648, 0.6659, 0.5668], ["N", 0.329, 0.0002, 0.5667], ["N", 0.1626, 0.1675, 0.5681], ["N", 0.3381, 0.5092, 0.5685], ["N", 0.5048, 0.8329, 0.5646], ["N", 0.5027, 0.336, 0.5665], ["N", 0.6646, 0.6645, 0.5669], ["N", 0.8353, 0.0019, 0.5679], ["N", 0.6604, 0.1569, 0.5681], ["N", 0.8328, 0.4968, 0.5655], ["N", 0.9973, 0.8303, 0.5652], ["N", 0.0022, 0.3327, 0.5672], ["Ga", 0.1659, 0.6664, 0.5265], ["Ga", 0.3323, 1.0, 0.5263], ["Ga", 0.1651, 0.1667, 0.5272], ["Ga", 0.3344, 0.5016, 0.5273], ["Ga", 0.5008, 0.8331, 0.5253], ["Ga", 0.501, 0.3345, 0.5265], ["Ga", 0.6659, 0.666, 0.5266], ["Ga", 0.8341, 0.0009, 0.5271], ["Ga", 0.6661, 0.165, 0.527], ["Ga", 0.8337, 0.4999, 0.526], ["Ga", 0.9998, 0.8332, 0.5259], ["Ga", 0.0006, 0.3332, 0.527], ["N", 0.0, 0.5, 0.5132], ["N", 0.1667, 0.8333, 0.5132], ["N", 0.0, 0.0, 0.5132], ["N", 0.1667, 0.3333, 0.5132], ["N", 0.3333, 0.6667, 0.5132], ["N", 0.3333, 0.1667, 0.5132], ["N", 0.5, 0.5, 0.5132], ["N", 0.6667, 0.8333, 0.5132], ["N", 0.5, 0.0, 0.5132], ["N", 0.6667, 0.3333, 0.5132], ["N", 0.8333, 0.6667, 0.5132], ["N", 0.8333, 0.1667, 0.5132], ["Ga", 0.0, 0.5, 0.4727], ["Ga", 0.1667, 0.8333, 0.4727], ["Ga", 0.0, 0.0, 0.4727], ["Ga", 0.1667, 0.3333, 0.4727], ["Ga", 0.3333, 0.6667, 0.4727], ["Ga", 0.3333, 0.1667, 0.4727], ["Ga", 0.5, 0.5, 0.4727], ["Ga", 0.6667, 0.8333, 0.4727], ["Ga", 0.5, 0.0, 0.4727], ["Ga", 0.6667, 0.3333, 0.4727], ["Ga", 0.8333, 0.6667, 0.4727], ["Ga", 0.8333, 0.1667, 0.4727], ["N", 0.1667, 0.6667, 0.4595], ["N", 0.3333, 1.0, 0.4595], ["N", 0.1667, 0.1667, 0.4595], ["N", 0.3333, 0.5, 0.4595], ["N", 0.5, 0.8333, 0.4595], ["N", 0.5, 0.3333, 0.4595], ["N", 0.6667, 0.6667, 0.4595], ["N", 0.8333, 1.0, 0.4595], ["N", 0.6667, 0.1667, 0.4595], ["N", 0.8333, 0.5, 0.4595], ["N", 0.0, 0.8333, 0.4595], ["N", 1.0, 0.3333, 0.4595], ["Ga", 0.1667, 0.6667, 0.419], ["Ga", 0.3333, 1.0, 0.419], ["Ga", 0.1667, 0.1667, 0.419], ["Ga", 0.3333, 0.5, 0.419], ["Ga", 0.5, 0.8333, 0.419], ["Ga", 0.5, 0.3333, 0.419], ["Ga", 0.6667, 0.6667, 0.419], ["Ga", 0.8333, 1.0, 0.419], ["Ga", 0.6667, 0.1667, 0.419], ["Ga", 0.8333, 0.5, 0.419], ["Ga", 0.0, 0.8333, 0.419], ["Ga", 1.0, 0.3333, 0.419], ["N", 0.0, 0.5, 0.4058], ["N", 0.1667, 0.8333, 0.4058], ["N", 0.0, 0.0, 0.4058], ["N", 0.1667, 0.3333, 0.4058], ["N", 0.3333, 0.6667, 0.4058], ["N", 0.3333, 0.1667, 0.4058], ["N", 0.5, 0.5, 0.4058], ["N", 0.6667, 0.8333, 0.4058], ["N", 0.5, 0.0, 0.4058], ["N", 0.6667, 0.3333, 0.4058], ["N", 0.8333, 0.6667, 0.4058], ["N", 0.8333, 0.1667, 0.4058], ["Ga", 0.0, 0.5, 0.3653], ["Ga", 0.1667, 0.8333, 0.3653], ["Ga", 0.0, 0.0, 0.3653], ["Ga", 0.1667, 0.3333, 0.3653], ["Ga", 0.3333, 0.6667, 0.3653], ["Ga", 0.3333, 0.1667, 0.3653], ["Ga", 0.5, 0.5, 0.3653], ["Ga", 0.6667, 0.8333, 0.3653], ["Ga", 0.5, 0.0, 0.3653], ["Ga", 0.6667, 0.3333, 0.3653], ["Ga", 0.8333, 0.6667, 0.3653], ["Ga", 0.8333, 0.1667, 0.3653], ["N", 0.1667, 0.6667, 0.3521], ["N", 0.3333, 1.0, 0.3521], ["N", 0.1667, 0.1667, 0.3521], ["N", 0.3333, 0.5, 0.3521], ["N", 0.5, 0.8333, 0.3521], ["N", 0.5, 0.3333, 0.3521], ["N", 0.6667, 0.6667, 0.3521], ["N", 0.8333, 1.0, 0.3521], ["N", 0.6667, 0.1667, 0.3521], ["N", 0.8333, 0.5, 0.3521], ["N", 0.0, 0.8333, 0.3521], ["N", 1.0, 0.3333, 0.3521], ["H", 0.3333, 1.0, 0.331], ["H", 0.1667, 0.1667, 0.331], ["H", 0.3333, 0.5, 0.331], ["H", 0.5, 0.8333, 0.331], ["H", 0.6667, 0.6667, 0.331], ["H", 0.6667, 0.1667, 0.331], ["H", 0.8333, 0.5, 0.331], ["H", 0.0, 0.8333, 0.331], ["H", 1.0, 0.3333, 0.331], ["Ga", 0.0006, 0.5023, 0.0021], ["Ga", 0.1655, 0.8335, 0.9976], ["Ga", 0.9981, 0.9987, 0.0015], ["Ga", 0.1711, 0.339, 0.999], ["Ga", 0.3351, 0.6671, 0.0006], ["Ga", 0.3354, 0.1649, 0.0057], ["Ga", 0.5009, 0.5023, 0.0008], ["Ga", 0.6664, 0.8339, 0.0016], ["Ga", 0.5013, 0.0042, 0.9969], ["Ga", 0.6723, 0.334, 0.9982], ["Ga", 0.8334, 0.6644, 0.0001], ["Ga", 0.8326, 0.1634, 0.9991], ["N", 0.1693, 0.6692, 0.0132], ["N", 0.3328, 0.9981, 0.0135], ["N", 0.1686, 0.1695, 0.0122], ["N", 0.3337, 0.5004, 0.0145], ["N", 0.5, 0.8364, 0.0128], ["N", 0.5038, 0.3339, 0.0122], ["N", 0.6683, 0.6669, 0.0134], ["N", 0.8337, 0.0016, 0.0146], ["N", 0.6695, 0.1681, 0.0123], ["N", 0.8318, 0.4994, 0.0145], ["N", 0.9992, 0.8326, 0.0131], ["N", 0.0009, 0.331, 0.0122], ["Ga", 0.1675, 0.6677, 0.0534], ["Ga", 0.3333, 0.9975, 0.0538], ["Ga", 0.1658, 0.1675, 0.0539], ["Ga", 0.333, 0.5004, 0.0541], ["Ga", 0.4998, 0.8342, 0.0532], ["Ga", 0.5026, 0.3349, 0.0538], ["Ga", 0.6677, 0.6672, 0.0537], ["Ga", 0.833, 0.0006, 0.0542], ["Ga", 0.6669, 0.1666, 0.0528], ["Ga", 0.8327, 0.4999, 0.054], ["Ga", 0.0, 0.8324, 0.0533], ["Ga", 0.9996, 0.3324, 0.0532], ["N", 0.0, 0.5, 0.0669], ["N", 0.1667, 0.8333, 0.0669], ["N", 0.0, 0.0, 0.0669], ["N", 0.1667, 0.3333, 0.0669], ["N", 0.3333, 0.6667, 0.0669], ["N", 0.3333, 0.1667, 0.0669], ["N", 0.5, 0.5, 0.0669], ["N", 0.6667, 0.8333, 0.0669], ["N", 0.5, 0.0, 0.0669], ["N", 0.6667, 0.3333, 0.0669], ["N", 0.8333, 0.6667, 0.0669], ["N", 0.8333, 0.1667, 0.0669], ["Ga", 0.0, 0.5, 0.1074], ["Ga", 0.1667, 0.8333, 0.1074], ["Ga", 0.0, 0.0, 0.1074], ["Ga", 0.1667, 0.3333, 0.1074], ["Ga", 0.3333, 0.6667, 0.1074], ["Ga", 0.3333, 0.1667, 0.1074], ["Ga", 0.5, 0.5, 0.1074], ["Ga", 0.6667, 0.8333, 0.1074], ["Ga", 0.5, 0.0, 0.1074], ["Ga", 0.6667, 0.3333, 0.1074], ["Ga", 0.8333, 0.6667, 0.1074], ["Ga", 0.8333, 0.1667, 0.1074], ["N", 0.1667, 0.6667, 0.1206], ["N", 0.3333, 1.0, 0.1206], ["N", 0.1667, 0.1667, 0.1206], ["N", 0.3333, 0.5, 0.1206], ["N", 0.5, 0.8333, 0.1206], ["N", 0.5, 0.3333, 0.1206], ["N", 0.6667, 0.6667, 0.1206], ["N", 0.8333, 1.0, 0.1206], ["N", 0.6667, 0.1667, 0.1206], ["N", 0.8333, 0.5, 0.1206], ["N", 0.0, 0.8333, 0.1206], ["N", 1.0, 0.3333, 0.1206], ["Ga", 0.1667, 0.6667, 0.1611], ["Ga", 0.3333, 1.0, 0.1611], ["Ga", 0.1667, 0.1667, 0.1611], ["Ga", 0.3333, 0.5, 0.1611], ["Ga", 0.5, 0.8333, 0.1611], ["Ga", 0.5, 0.3333, 0.1611], ["Ga", 0.6667, 0.6667, 0.1611], ["Ga", 0.8333, 1.0, 0.1611], ["Ga", 0.6667, 0.1667, 0.1611], ["Ga", 0.8333, 0.5, 0.1611], ["Ga", 0.0, 0.8333, 0.1611], ["Ga", 1.0, 0.3333, 0.1611], ["N", 0.0, 0.5, 0.1743], ["N", 0.1667, 0.8333, 0.1743], ["N", 0.0, 0.0, 0.1743], ["N", 0.1667, 0.3333, 0.1743], ["N", 0.3333, 0.6667, 0.1743], ["N", 0.3333, 0.1667, 0.1743], ["N", 0.5, 0.5, 0.1743], ["N", 0.6667, 0.8333, 0.1743], ["N", 0.5, 0.0, 0.1743], ["N", 0.6667, 0.3333, 0.1743], ["N", 0.8333, 0.6667, 0.1743], ["N", 0.8333, 0.1667, 0.1743], ["Ga", 0.0, 0.5, 0.2148], ["Ga", 0.1667, 0.8333, 0.2148], ["Ga", 0.0, 0.0, 0.2148], ["Ga", 0.1667, 0.3333, 0.2148], ["Ga", 0.3333, 0.6667, 0.2148], ["Ga", 0.3333, 0.1667, 0.2148], ["Ga", 0.5, 0.5, 0.2148], ["Ga", 0.6667, 0.8333, 0.2148], ["Ga", 0.5, 0.0, 0.2148], ["Ga", 0.6667, 0.3333, 0.2148], ["Ga", 0.8333, 0.6667, 0.2148], ["Ga", 0.8333, 0.1667, 0.2148], ["N", 0.1667, 0.6667, 0.228], ["N", 0.3333, 1.0, 0.228], ["N", 0.1667, 0.1667, 0.228], ["N", 0.3333, 0.5, 0.228], ["N", 0.5, 0.8333, 0.228], ["N", 0.5, 0.3333, 0.228], ["N", 0.6667, 0.6667, 0.228], ["N", 0.8333, 1.0, 0.228], ["N", 0.6667, 0.1667, 0.228], ["N", 0.8333, 0.5, 0.228], ["N", 0.0, 0.8333, 0.228], ["N", 1.0, 0.3333, 0.228], ["H", 0.3333, 1.0, 0.2491], ["H", 0.1667, 0.1667, 0.2491], ["H", 0.3333, 0.5, 0.2491], ["H", 0.5, 0.8333, 0.2491], ["H", 0.6667, 0.6667, 0.2491], ["H", 0.6667, 0.1667, 0.2491], ["H", 0.8333, 0.5, 0.2491], ["H", 0.0, 0.8333, 0.2491], ["H", 1.0, 0.3333, 0.2491], ["O", 0.8502, 0.8436, 0.8525], ["O", 0.8417, 0.2208, 0.8957], ["O", 0.6935, 0.8546, 0.9641], ["Si", 0.4139, 0.9977, 0.7943], ["Si", 0.0022, 0.8478, 0.8609], ["Ca", 0.2785, 0.4067, 0.8786], ["Ca", 0.5227, 0.3398, 0.7753], ["O", 0.543, 0.8806, 0.859], ["O", 0.3648, 0.8022, 0.7377], ["O", 0.9566, 0.7617, 0.6618], ["Si", 0.8342, 0.8888, 0.8197], ["Ca", 0.9922, 0.3492, 0.9349], ["O", 0.9664, 0.9153, 0.8017], ["Ca", 0.0939, 0.1529, 0.8233], ["O", 0.6565, 0.8432, 0.6165], ["O", 0.3416, 0.2052, 0.6152], ["O", 0.3491, 0.5189, 0.8383], ["Si", 0.3626, 0.1615, 0.6454], ["Ca", 0.3419, 0.2289, 0.7054], ["O", 0.3379, 0.4314, 0.6687], ["O", 0.8747, 0.0166, 0.6834], ["O", 0.969, 0.3931, 0.7543], ["O", 0.084, 0.2607, 0.6841], ["O", 0.9635, 0.4038, 0.8513], ["O", 0.4803, 0.0598, 0.8862], ["Si", 0.391, 0.411, 0.8245], ["O", 0.195, 0.3732, 0.9605], ["O", 0.9688, 0.6344, 0.7705], ["O", 0.4799, 0.5081, 0.9638], ["O", 0.2792, 0.3917, 0.7225], ["O", 0.9743, 0.9477, 0.6188], ["O", 0.8304, 0.0318, 0.8258], ["Ca", 0.8678, 0.7198, 0.7405], ["O", 0.8292, 0.3733, 0.6613], ["Ca", 0.3318, 0.8296, 0.9373], ["Ca", 0.0409, 0.1501, 0.6427], ["O", 0.9754, 0.9999, 0.9639], ["O", 0.5073, 0.1626, 0.8024], ["Si", 0.7179, 0.3866, 0.7248], ["Si", 0.2213, 0.4128, 0.6937], ["O", 0.3097, 0.3231, 0.7965], ["O", 0.2342, 0.777, 0.6629], ["Ca", 0.9936, 0.8397, 0.9355], ["Si", 0.0259, 0.4386, 0.819], ["O", 0.5516, 0.3061, 0.7233], ["Ca", 0.0117, 0.5778, 0.6795], ["O", 0.0985, 0.4396, 0.8962], ["O", 0.8358, 0.6395, 0.9618], ["O", 0.3815, 0.5318, 0.918], ["Ca", 0.3605, 0.093, 0.8505], ["Si", 0.8445, 0.3448, 0.6294], ["Ca", 0.0549, 0.6289, 0.8814], ["O", 0.7717, 0.2721, 0.7169], ["O", 0.8317, 0.6654, 0.616], ["O", 0.8361, 0.1358, 0.9596], ["O", 0.4972, 0.8875, 0.6529], ["Si", 0.4608, 0.9018, 0.8843], ["O", 0.6851, 0.7768, 0.806], ["O", 0.4925, 0.0242, 0.9607], ["O", 0.7478, 0.8212, 0.7223], ["Si", 0.3466, 0.8693, 0.64], ["Si", 0.2866, 0.8932, 0.7359], ["O", 0.2094, 0.3738, 0.62], ["O", 0.6174, 0.9468, 0.704], ["Ca", 0.7206, 0.1402, 0.8064], ["O", 0.6374, 0.7727, 0.6699], ["O", 0.5177, 0.9348, 0.7919], ["O", 0.3608, 0.0107, 0.7106], ["Si", 0.8993, 0.4721, 0.7725], ["O", 0.0592, 0.3248, 0.8065], ["Ca", 0.6301, 0.1419, 0.9233], ["Si", 0.3452, 0.5091, 0.9501], ["Si", 0.721, 0.8886, 0.6959], ["Ca", 0.5966, 0.7374, 0.9229], ["O", 0.5539, 0.5008, 0.8129], ["O", 0.3111, 0.9147, 0.8198], ["O", 0.1174, 0.8207, 0.6169], ["O", 0.7428, 0.3987, 0.7588], ["O", 0.9837, 0.4819, 0.6173], ["O", 0.3939, 0.0327, 0.6415], ["Si", 0.9705, 0.7999, 0.6297], ["Si", 0.5579, 0.7867, 0.6426], ["O", 0.2972, 0.7846, 0.8899], ["Si", 0.8535, 0.2356, 0.7416], ["O", 0.8274, 0.941, 0.9191], ["O", 0.4959, 0.4846, 0.6208], ["O", 0.313, 0.9728, 0.7666], ["O", 0.7015, 0.3364, 0.6161], ["Ca", 0.0894, 0.786, 0.8039], ["O", 0.1861, 0.5348, 0.6916], ["O", 0.8755, 0.4059, 0.8035], ["O", 0.7045, 0.357, 0.9603], ["O", 0.8793, 0.506, 0.9181], ["O", 0.9483, 0.1752, 0.7298], ["O", 0.0049, 0.8113, 0.8932], ["O", 0.1634, 0.8419, 0.9609], ["O", 0.1013, 0.0633, 0.7141], ["Ca", 0.2279, 0.4452, 0.7708], ["O", 0.4502, 0.6348, 0.7816], ["O", 0.4063, 0.6425, 0.6359], ["O", 0.124, 0.8023, 0.7264], ["O", 0.3624, 0.8356, 0.6072], ["O", 0.0019, 0.7189, 0.8452], ["O", 0.3636, 0.2996, 0.849], ["O", 0.147, 0.5953, 0.8128], ["Ca", 0.7928, 0.0037, 0.8734], ["O", 0.3435, 0.6504, 0.9622], ["Si", 0.8446, 0.5033, 0.9497], ["Ca", 0.3942, 0.737, 0.8222], ["Ca", 0.3774, 0.7514, 0.6948], ["Si", 0.0036, 0.1215, 0.7049], ["O", 0.9779, 0.4982, 0.9649], ["Ca", 0.1407, 0.9152, 0.6873], ["Si", 0.3582, 0.4747, 0.636], ["O", 0.1283, 0.0006, 0.8525], ["O", 0.5458, 0.9004, 0.9131], ["Si", 0.8329, 0.9887, 0.9505], ["O", 0.745, 0.1229, 0.7623], ["O", 0.4927, 0.2702, 0.6644], ["O", 0.0437, 0.2191, 0.8666], ["O", 0.8543, 0.2045, 0.62], ["Ca", 0.5885, 0.8741, 0.7537], ["Ca", 0.6813, 0.4784, 0.6514], ["O", 0.8096, 0.5299, 0.7084], ["Si", 0.5891, 0.6281, 0.79], ["Ca", 0.5747, 0.1219, 0.689], ["O", 0.2194, 0.1147, 0.662], ["O", 0.6607, 0.5942, 0.7651], ["Si", 0.981, 0.3148, 0.8767]]}, "definitions": "The barrier for holes is the channel's valence edge less the insulator's, and that for electrons is the insulator's conduction edge less the channel's. By our own rule, the glass's valence edge passes over one filled level for every 20 anions, which in oxides usually puts it 0.2 to 0.7 eV under the highest, and with nitrogen can put it further. Its conduction edge passes over up to as many empty levels that are spread over fewer than ten atoms.", "run_times": ["r²SCAN and HSE06 on the channel's crystal (4 atoms): 11 s on 16 vCPUs (Intel Xeon).", "melt, quench and vibrations of the glass with PET-MAD, 6 runs (115 atoms): 2,171 to 2,565 s each on 4 vCPUs (AMD EPYC).", "r²SCAN relaxation of the glass in the DFT code, 6 runs (115 atoms): 167 to 772 s each on 16 vCPUs (AMD EPYC, Intel Xeon).", "levels of the glass in the DFT code, once with HSE06 and twice with dielectric-dependent PBE0, 6 runs (115 atoms): 275 to 864 s each on 16 vCPUs (AMD EPYC, Intel Xeon).", "melt and quench of the insulator on the channel with PET-MAD, 10 runs (297 atoms): 1,211 to 1,948 s each on 16 vCPUs (AMD EPYC).", "r²SCAN relaxation of the stack in the DFT code, 10 runs (387 atoms): 378 to 1,116 s each on 16 vCPUs (AMD EPYC, Intel Xeon)."]}